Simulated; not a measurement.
{"formula": "YCuS2", "space_group": "P2/m", "property": "infrared spectrum", "method": {"name": "r²SCAN, from the harmonic vibrations at Γ and the Born charges", "program": "dft", "known_error": "In our tests of r²SCAN on 200 measured infrared and Raman lines of 41 crystals, half of the frequencies were within 1.6% and nine in ten within 7%, soft ones worst, but no intensity was compared with a measurement."}, "notes": ["By symmetry, the optical modes are 6Ag + 3Bg, seen in Raman spectra alone; and 4Au + 8Bu, seen in infrared spectra alone.", "Only a few kinds of bond are examined in naming a mode's motion, so it may also stretch others.", "The lines are at their harmonic, transverse frequencies. Stability away from Γ wasn't calculated. Intensities are areas, averaged over directions and for a mole of the formula as it's written. A relative one has the largest as 100, and is null where symmetry forbids the line. Brackets give the direction of the field that is absorbed. Only the main shares of the kinetic energy are given.", "The remaining notes are on the crystal's structure and ground state.", "r²SCAN puts Cu's and Ag's filled d levels too high, so such a compound's gap is typically 0.6 to 1.1 eV too narrow, and can close."], "caution": "Some of these results are doubtful; see the notes after them.", "structure": {"cell": {"a": 6.16, "b": 3.905, "c": 6.794, "beta": 90.45}, "sites": [["Y", "1a", 0, 0, 0], ["Y", "1f", 0, 0.5, 0.5], ["Cu", "2m", 0.3752, 0, 0.327], ["S", "2m", 0.2502, 0, 0.6645], ["S", "2n", 0.2521, 0.5, 0.1719]], "relaxed_in": "r²SCAN", "starting_structure": "a calculated one from the Alexandria database"}, "values": {"infrared_active_lines": 12, "strongest_line_cm-1": 217, "its_intensity_km_per_mol": 370, "total_intensity_km_per_mol": 1485, "highest_polar_longitudinal_frequency_cm-1": 333, "lines": [{"frequency_cm-1": 84, "symmetry": "Bu (⊥ b)", "relative_intensity": 0, "raman_active": false, "kinetic_energy": "Cu 48%, Y 45%"}, {"frequency_cm-1": 85, "symmetry": "Bg", "relative_intensity": null, "raman_active": true, "kinetic_energy": "Cu 92%"}, {"frequency_cm-1": 86, "symmetry": "Ag", "relative_intensity": null, "raman_active": true, "kinetic_energy": "Cu 97%"}, {"frequency_cm-1": 97, "symmetry": "Au (∥ b)", "relative_intensity": 0, "raman_active": false, "kinetic_energy": "Cu 49%, Y 32%, S 19%"}, {"frequency_cm-1": 112, "symmetry": "Bu (⊥ b)", "relative_intensity": 0, "raman_active": false, "kinetic_energy": "Y 72%, Cu 19%"}, {"frequency_cm-1": 118, "symmetry": "Au (∥ b)", "relative_intensity": 10, "raman_active": false, "kinetic_energy": "Y 83%"}, {"frequency_cm-1": 119, "symmetry": "Ag", "relative_intensity": null, "raman_active": true, "kinetic_energy": "Cu 91%"}, {"frequency_cm-1": 150, "symmetry": "Bu (⊥ b)", "relative_intensity": 3, "raman_active": false, "kinetic_energy": "Cu 53%, Y 24%, S 23%"}, {"frequency_cm-1": 181, "symmetry": "Bu (⊥ b)", "relative_intensity": 54, "raman_active": false, "kinetic_energy": "Y 69%, S 19%"}, {"frequency_cm-1": 212, "symmetry": "Bg", "relative_intensity": null, "raman_active": true, "kinetic_energy": "S 100%"}, {"frequency_cm-1": 216, "symmetry": "Au (∥ b)", "relative_intensity": 94, "raman_active": false, "kinetic_energy": "S 61%, Y 39%"}, {"frequency_cm-1": 217, "symmetry": "Bu (⊥ b)", "relative_intensity": 100, "raman_active": false, "kinetic_energy": "S 59%, Y 36%", "motion": "stretches Cu–S"}, {"frequency_cm-1": 227, "symmetry": "Ag", "relative_intensity": null, "raman_active": true, "kinetic_energy": "S 97%"}, {"frequency_cm-1": 240, "symmetry": "Ag", "relative_intensity": null, "raman_active": true, "kinetic_energy": "S 96%"}, {"frequency_cm-1": 261, "symmetry": "Au (∥ b)", "relative_intensity": 48, "raman_active": false, "kinetic_energy": "S 87%", "motion": "stretches Cu–S"}, {"frequency_cm-1": 261, "symmetry": "Bu (⊥ b)", "relative_intensity": 13, "raman_active": false, "kinetic_energy": "S 73%, Y 26%"}, {"frequency_cm-1": 270, "symmetry": "Bg", "relative_intensity": null, "raman_active": true, "kinetic_energy": "S 92%", "motion": "stretches Cu–S"}, {"frequency_cm-1": 279, "symmetry": "Bu (⊥ b)", "relative_intensity": 55, "raman_active": false, "kinetic_energy": "S 72%, Y 27%"}, {"frequency_cm-1": 296, "symmetry": "Ag", "relative_intensity": null, "raman_active": true, "kinetic_energy": "S 99%"}, {"frequency_cm-1": 307, "symmetry": "Bu (⊥ b)", "relative_intensity": 23, "raman_active": false, "kinetic_energy": "S 80%, Y 18%", "motion": "stretches Cu–S"}, {"frequency_cm-1": 334, "symmetry": "Ag", "relative_intensity": null, "raman_active": true, "kinetic_energy": "S 96%", "motion": "stretches Cu–S"}]}, "ground_state": {"method": "r²SCAN", "program": "dft", "energy_above_hull_meV_per_atom": 7, "magnetic_order": "none"}, "notes_on_the_results": {"notes": ["The second strongest line, at 216 cm⁻¹, is 94% as strong as the strongest, so a small error could make them change places.", "The Born charges, as means over directions and each element's atoms, are 3.84 for Y, 0.65 for Cu and −2.24 for S. A line's dipole needn't follow from the mean Born charges, since their principal values run from 2.96 to 5.38 for Y and from −2.80 to −1.48 for S.", "The remaining notes are on the crystal's structure and ground state.", "The crystal lies 7 meV per atom above another structure of this formula, one from the Materials Project in space group Pnma."]}, "run_times": {"this_property": ["r²SCAN DFPT Γ-point phonons, permittivity and Born charges with their ground state (8 atoms, 90 k-points, further k-points of its own for the field's response): 68 s on 16 vCPUs (Intel Xeon)."]}}